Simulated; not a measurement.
{"formula": "AcNiIrO6", "space_group": "P312", "property": "relaxed structure and formation energy", "method": {"name": "r²SCAN+U (U = 2.4 eV on Ni)", "program": "dft", "known_error": "On oxides and halides with a U in our tests, it missed measured formation enthalpies by 0.03 eV per atom and volumes by 1% on average."}, "notes": ["A learned potential took the relaxation's first steps, and DFT finished it. No distortion of lower symmetry was looked for, except any that an order of spins or orbitals brings, so the crystal may be unstable against one.", "The values with spin–orbit coupling rest on a further run, with no atom moved and the spins started along c. All the others leave it out.", "The hull is built from a list of measured and predicted phases of these elements, in the same method. Most of those were relaxed by a learned potential and then loosely by DFT, which in a few left the potential's cell as it was.", "The energies of the metals with a U, and of O₂, F₂ and Cl₂, each have a shift that is fitted to measured formation enthalpies.", "The formation energy is relative to Ni's fitted energy, fcc Ac, fcc Ir and O₂'s fitted energy.", "Our list of phases has no other structure of this formula, so none was compared.", "Actinium has no stable isotope, so this crystal is radioactive.", "Its gap is called direct or indirect in the zone of the magnetic cell, which is twice as large as the crystal's primitive cell and folds its bands.", "With spin–orbit coupling a gap in r²SCAN+U is usually too narrow, so it needn't be nearer the real one than the gap without.", "The magnetic orders were compared without spin–orbit coupling, which is strong on Ir, and can change which is lowest.", "r²SCAN+U can choose the wrong magnetic order, or give one to a crystal that really has none."], "caution": "Some of these results are doubtful; see the notes after them.", "structure": {"cell": {"a": 5.133, "c": 5.365}, "sites": [["Ni", "1a", 0, 0, 0], ["Ac", "1d", "1/3", "2/3", 0.5], ["Ir", "1e", "2/3", "1/3", 0], ["O", "6l", 0.3381, 0.0438, 0.7995]], "relaxed_in": "r²SCAN+U (U = 2.4 eV on Ni)", "before_relaxation": {"source": "a calculated one from the Alexandria database", "space_group": "P312", "cell": {"a": 5.281, "c": 5.29}, "sites": [["Ni", "1a", 0, 0, 0], ["Ac", "1d", "1/3", "2/3", 0.5], ["Ir", "1e", "2/3", "1/3", 0], ["O", "6l", 0.352, 0.0494, 0.7941]]}}, "values": {"formation_energy_eV_per_atom": -1.734, "energy_above_hull_meV_per_atom": 31, "band_gap_eV": 0.57, "gap_is_direct": false, "least_direct_gap_eV": 0.62, "density_g_per_cm3": 7.78, "volume_Å3_per_atom": 13.6, "magnetic_order": "antiferromagnetic", "kind_of_order_is_decided_in_this_method": false, "net_moment_μB_per_formula_unit": 0.0, "formation_energy_with_spin_orbit_eV_per_atom": -1.743, "band_gap_with_spin_orbit_eV": 0.41, "dimensions_of_bonding": 3, "is_polar": false, "nearest_neighbours_Å": {"Ir–O": 1.92, "Ni–O": 1.96, "Ac–O": 2.51}, "neighbours": {"Ni": "6 O at 1.96 Å [NiO₆ octahedron, angles 80 to 96°]", "Ac": "6 O at 2.51 Å [AcO₆ octahedron, angles 83 to 97°]", "Ir": "6 O at 1.92 Å [IrO₆ octahedron, angles 81 to 96°]", "O": "1 Ir at 1.92 Å, 1 Ni at 1.96 Å (Ir–O–Ni 100°) and 1 Ac at 2.51 Å"}, "shortest_distances_of_other_pairs_Å": {"Ni–Ir": 2.96, "Ni–Ac": 4.0, "Ac–Ir": 4.0}, "lowest_mixture_of_other_formulas": [{"formula": "NiIr2O6", "space_group": "P4_2/mnm", "share_of_atoms": 0.4, "formation_energy_eV_per_atom": -1.053, "structure_is_by_analogy": true}, {"formula": "AcNiO3", "space_group": "Pm-3m", "share_of_atoms": 0.333, "formation_energy_eV_per_atom": -2.481, "structure_is_from": "the Materials Project"}, {"formula": "Ac2IrO6", "space_group": "P2_1/c", "share_of_atoms": 0.2, "formation_energy_eV_per_atom": -2.58, "structure_is_from": "Alexandria"}, {"formula": "O2", "share_of_atoms": 0.067}], "energy_above_that_mixture_meV_per_atom": 31}, "notes_on_the_results": {"notes": ["Through its 6 O, Ni shares edges with 3 Ir, and corners with 6 Ac. Through its 6 O, Ac shares corners with 6 Ni and 6 Ir. Through its 6 O, Ir shares edges with 3 Ni, and corners with 6 Ac.", "The magnetic order is undecided, since the states that were compared may fill their orbitals differently.", "In its magnetic order, a distortion strains the crystal by up to 2.0% and shifts atoms by up to 0.09 Å, which is averaged out in the structure that is given. Before that averaging, Ni has 6 O at 1.86 to 2.09 Å; Ir has 6 O at 1.89 to 1.96 Å.", "Occupations of the d shells' natural orbitals, out of 1 for each spin, with U = 2.4 eV on Ni: Ni, majority 1.00, 0.99 × 2, 0.98, 0.64 and minority 1.00, 0.99 × 2, 0.32, 0.24.", "The electrons with a U may settle in several states, and this is the lowest that a search found in this cell.", "The crystal has moments on Ir, which has no U, and in our tests on such compounds the gap in r²SCAN+U was typically a third of HSE06's."]}, "run_times": {"relaxation_and_ground_state": ["The learned potential PET-OMat, first guess at the structure, which DFT may not use (9 atoms): 6 s on 4 vCPUs (AMD EPYC).", "r²SCAN+U single point, 29 runs: from 13 s (9 atoms, 90 k-points, light settings) to 98 s (18 atoms, 54 k-points, spin-polarised, light settings) on 4 vCPUs (Intel Xeon), summing to 19 min.", "r²SCAN+U single point, 47 runs (spin-polarised): from 7 s (18 atoms, 24 k-points, light settings) to 4.8 min (18 atoms, 192 k-points) on 16 vCPUs, summing to 40 min.", "r²SCAN+U search for the lowest filling of the orbitals, 4 runs (spin-polarised, light settings): from 24 s (18 atoms, 12 k-points) to 74 s (9 atoms, 3×3×3 k-mesh) on 4 vCPUs (Intel Xeon), summing to 2.7 min.", "r²SCAN+U search for the lowest filling of the orbitals (18 atoms, 12 k-points, spin-polarised, light settings): 10 s on 16 vCPUs (Intel Xeon).", "r²SCAN+U relaxation, 34 runs: from 66 s (9 atoms, 7×7×7 k-mesh, 7 steps) to 14 min (18 atoms, 150 k-points, spin-polarised, 6 steps) on 16 vCPUs, summing to 3.8 h.", "r²SCAN+U single point with band energies, 3 runs (18 atoms, spin-polarised): from 2.7 min (60 k-points, bands at 13 k-points) to 4.2 min (150 k-points, bands at 274 k-points) on 16 vCPUs (Intel Xeon), summing to 11 min.", "r²SCAN+U+SOC single point with band energies, 2 runs (18 atoms, 60 k-points): 3.9 min (bands at 13 k-points) and 38 min (with a search for the band edges over many further k-points) on 16 vCPUs (Intel Xeon).", "Together these used 87 vCPU-hours."]}}